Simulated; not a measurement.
{"formula": "CaPt7Sb2P2", "space_group": "I4/mmm", "property": "plasma frequency and Fermi velocity", "method": {"name": "r²SCAN", "program": "The DFT code and BoltzTraP2 26.3.1", "known_error": "In our tests on 28 metals, its plasma frequencies missed the measured ones by 13% in the median and were mostly too high, most of all in the magnets Fe and FeSn, at 1.7 and 2.6 times the measured."}, "notes": ["BoltzTraP2 interpolated the bands from 572 irreducible k-points. The sums over the Fermi surface are at 300 K, without spin–orbit coupling. The plasma frequency is Drude's, unscreened. All electrons are taken to have one mean free path λ, which isn't calculated. Correlations that make electrons heavier are left out."], "values": {"plasma_frequency_eV": 3.99, "rms_fermi_velocity_1e5_m_per_s": 4.98, "resistivity_times_mean_free_path_1e-16_ohm_m2": 18.1, "lowest_plasma_frequency_eV": 3.4, "highest_plasma_frequency_eV": 4.25, "resistivity_times_mean_free_path_along_best_axis_1e-16_ohm_m2": 15.9, "resistivity_times_mean_free_path_along_worst_axis_1e-16_ohm_m2": 24.6}, "structure": {"cell": {"a": 3.927, "c": 29.393}, "sites": [["Ca", "2a", 0, 0, 0], ["Pt", "2b", 0, 0, 0.5], ["Pt", "4e", 0, 0, 0.303], ["Pt", "8g", 0, 0.5, 0.0756], ["Sb", "4e", 0, 0, 0.2114], ["P", "4e", 0, 0, 0.3815]], "relaxed_in": "r²SCAN", "starting_structure": "a calculated one from the Alexandria database"}, "ground_state": {"method": "r²SCAN", "program": "dft", "energy_above_hull_meV_per_atom": 65, "magnetic_order": "none"}, "notes_on_the_results": {"notes": ["The plasma frequency is 4.25 eV in the ab plane and 3.40 along c, with a root mean square of 3.99. On their own k-mesh, these sums have 0.46 states per eV and atom at the Fermi level.", "The resistivity times λ is 15.9 × 10⁻¹⁶ Ω m² in the ab plane and 24.6 along c, with a harmonic mean of 18.1."]}, "run_times": {"this_property": ["r²SCAN single point with band energies (12 atoms, 200 k-points, bands at 45 k-points): 21 s on 4 vCPUs (AMD EPYC).", "r²SCAN single point with band energies, 6 runs (12 atoms, 200 k-points): from 16 s (bands at 119 k-points) to 35 s (bands at 320 k-points) on 16 vCPUs (AMD EPYC), summing to 2.3 min.", "BoltzTraP2, band interpolation and Boltzmann transport, 4 runs (12 atoms): from 5 s (9 bands, 45 irreducible k-points) to 13 s (9 bands, 245 irreducible k-points) on 4 vCPUs (AMD EPYC), summing to 36 s.", "Together these used 40 vCPU-minutes."]}}